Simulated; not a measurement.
{"formula": "Sr2SiO4", "space_group": "P2_1/c", "property": "point defect", "of": {"defect": "interstitial Sr"}, "method": {"name": "HSE06 supercell at one k-point, with the atoms relaxed from where r²SCAN left them after a search in PBEsol, and corrected for its size, with r²SCAN's changes of energy in a larger supercell of 252 atoms", "program": "VASP 6.6.1, with our DFT code for the band gap and the permittivities, and pydefect 0.10.1 for the correction", "known_error": "This sort of defect wasn't checked systematically, but donors' levels deeper than 0.1 eV were 0.3 eV from measured ones on average, and anion vacancies' 0.5 eV; those tests had no larger supercell and no relaxation in the hybrid."}, "notes": ["Charges from +2 to 0 were calculated, in a supercell of 112 atoms whose images lie 12.1 Å apart. There, at one mean-value k-point, away from Γ, VASP relaxed 39 defect structures with PBEsol, and then, with r²SCAN, the best at each charge that the defect held. A relaxation stops, often at its first step in the second functional, once it is predicted to gain under 4 meV more in the first or 8 meV in the second, and that gain is counted. One that runs out of steps may have up to 50 meV left. The size correction (after Kumagai and Oba) uses a static permittivity of 9.8 to 14.8 by axis.", "Only its likeliest places were calculated, so a lower one may have been missed. Only the nearest neighbours are listed, so longer bonds may be left out.", "The remaining notes are on the crystal's structure and ground state.", "The gap in r²SCAN is typically 20 to 30% too narrow, by our tests."], "caution": "Some of these results are doubtful; see the notes after them.", "values": {"host_band_gap_eV": 6.34, "stable_charges": [2, 1, 0], "further_charges_may_be_stable": true, "transition_levels": [{"charges": "+2/+1", "above_valence_band_eV": 5.29, "below_conduction_band_eV": 1.04}, {"charges": "+1/0", "above_valence_band_eV": 5.71, "below_conduction_band_eV": 0.63}], "capture_of_a_carrier": {"charge_before": 1, "captures": "hole", "zero_phonon_line_eV": 5.29, "relaxation_energy_eV": 1.39, "mean_phonon_energy_meV": 38, "huang_rhys_factor": null, "classical_barrier_to_nonradiative_capture_eV": 2.75, "emission_peak_if_radiative_eV": 3.91, "emission_width_at_300_K_eV": 0.68}}, "structure": {"cell": {"a": 5.672, "b": 7.089, "c": 11.007, "beta": 117.84}, "sites": [["Sr", "4e", 0.0296, 0.0004, 0.3026], ["Sr", "4e", 0.3135, 0.1579, 0.0767], ["Si", "4e", 0.3394, 0.7212, 0.0812], ["O", "4e", 0.155, 0.6773, 0.6411], ["O", "4e", 0.2428, 0.6817, 0.4291], ["O", "4e", 0.2908, 0.0042, 0.5699], ["O", "4e", 0.3459, 0.2307, 0.8222]], "relaxed_in": "r²SCAN", "starting_structure": "a calculated one from the Materials Project"}, "ground_state": {"method": "r²SCAN", "program": "our DFT code", "energy_above_hull_meV_per_atom": 0, "magnetic_order": "none"}, "notes_on_the_results": {"notes": ["VASP then relaxed the perfect cell and three of the defect's structures in HSE06, on the same lattice. The perfect cell's atoms moved by up to 0.02 Å, which gained 0.04 eV, and the defect's structures were given the same moves beforehand. The valence-band top is the perfect cell's highest level, moved by r²SCAN's step from its k-point to the true top, and the gap of 6.3 eV is HSE06's by our DFT code.", "With r²SCAN, VASP also relaxed the states that are stable or nearly so in a larger supercell, of 252 atoms whose images lie 15.3 Å apart, and corrected them likewise. That changed their energies by −0.07 eV at +2, −0.12 eV at +1 and −0.11 eV at 0. HSE06 wasn't run in that cell, and its energies at those charges are given the same changes.", "As the Fermi level rises through the gap, the defect's charge goes from +2 to +1, then 0. (+2/+1) lies 5.29 eV above the valence-band top and 1.04 eV below the conduction-band bottom. (+1/0) lies 5.71 eV above the valence-band top and 0.63 eV below the conduction-band bottom. No negative state was found to be stable in the gap.", "Counting from the valence-band top, the study from r²SCAN's energies, in the same gap, has (+2/+1) at 5.23 eV; (+1/0) at 5.75 eV.", "At a charge of +2, it has 6 O at 2.25 to 2.55 Å, and 2 Sr atoms have moved 0.6 to 0.7 Å away from it. At a charge of +1, with one unpaired electron and 66% of the atoms' spin on two Sr, it has 6 O at 2.29 to 2.75 Å, and one Sr atom has moved 1.2 Å away from it. At a charge of 0, it has 5 O at 2.30 to 2.70 Å, and one Sr atom has moved 1.4 Å away from it.", "The defect's own relaxation in HSE06 gained 0.02 eV at +2, 0.04 eV at +1 and 0.03 eV at 0.", "At a charge of +1 the defect can capture a hole from the valence-band top, which frees 5.29 eV. The atoms then move, by 10.6 amu^½ Å in mass-weighted distance, and give 1.39 eV to phonons, so the emission peaks at 3.91 eV. Of that relaxation, 0.38 eV is the correction for the cell's size, mostly for the ions' polarisation beyond it. The motion and its forces are only those within the cell. By the forces that set off that motion, the phonons' mean energy is 38 meV, and so the Huang–Rhys factor is 36. That makes the band 0.54 eV wide at half its height in the cold, and 0.68 eV at 300 K. The two states' parabolas cross 2.7 eV up, which is the classical barrier to capture without light. Any error in HSE06's gap passes into these energies. Stiff modes rule the phonons' mean energy, and far softer ones the atoms' motion, so that Huang–Rhys factor can't be trusted. In our one test, HSE06 put the emission of C in GaN 0.6 eV too low.", "No run was made at a negative charge, since the search stops where PBEsol shows no level of the defect's own for more electrons, so such a state isn't ruled out.", "HSE06 often makes so wide a gap too narrow, by a few tenths of an eV or, in the widest, by over 2 eV, so levels may lie further from one edge or both than is given, and one just inside the true gap may be missed."]}, "run_times": {"this_property": ["Our DFT code, r²SCAN single point (28 atoms, 24 k-points): 17 s on 4 vCPUs (AMD EPYC).", "Our DFT code, HSE06 single point with band energies (28 atoms, 18 k-points, bands at 6 k-points): 2.5 min on 16 vCPUs (AMD EPYC).", "Our DFT code, r²SCAN single point with band energies (28 atoms, 48 k-points, bands at 4 k-points): 12 s on 16 vCPUs (AMD EPYC).", "Our DFT code, r²SCAN DFPT Γ-point phonons, permittivity and Born charges with their ground state (28 atoms, 24 k-points, further k-points of its own for the field's response): 69 s on 16 vCPUs (AMD EPYC).", "pydefect, finite-size charge corrections, 30 runs: 2 to 3 s each on 4 vCPUs, summing to 67 s.", "Its runs, timed or not, include those on the perfect crystal, and the semilocal search for the defect's structures."]}}